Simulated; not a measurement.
{"formula": "YTiSbO6", "space_group": "P312", "property": "large polarons", "method": {"name": "r²SCAN, by Fröhlich's model and Feynman's solution of it, from the band masses, the Born charges and the vibrations at Γ", "program": "dft", "known_error": "In our tests on six simple semiconductors and halides, the electrons' coupling lay within 20% of the value that follows from measurements in five (listed by Devreese, arXiv:cond-mat/0004497) and was half of it in CuCl (whose measured phonon we took from memory), and holes, edges of d or f bands and compounds of Pb, Bi or Po weren't tested."}, "notes": ["Spin–orbit coupling is left out. Where an edge is made of the levels of Sb, other than s levels, it can change that carrier's mass severalfold, and the other values change with the mass.", "Masses are in electron masses, at the polar phonons' energy from each band edge, and α is the Fröhlich coupling. The model leaves out short-range forces, which can trap a carrier whatever its α.", "Here k is in the reciprocal vectors of the cell that is given.", "The remaining notes are on the crystal's structure and ground state.", "In a wide-gap oxide of Ti, V, Nb, Ta, Mo or W, the gap in r²SCAN is typically 0 to 15% below the measured edge of absorption, by our tests."], "values": {"electron_frohlich_coupling": 2.91, "electron_polaron_binding_meV": 218, "electron_polaron_mass_m_e": 2.4, "hole_frohlich_coupling": 5.92, "hole_polaron_binding_meV": null, "hole_polaron_mass_m_e": null, "mean_longitudinal_polar_phonon_meV": 73}, "structure": {"cell": {"a": 5.17, "c": 4.86}, "sites": [["Y", "1a", 0, 0, 0], ["Ti", "1d", "1/3", "2/3", 0.5], ["Sb", "1f", "2/3", "1/3", 0.5], ["O", "6l", 0.002, 0.3625, 0.2784]], "relaxed_in": "r²SCAN", "starting_structure": "a calculated one, made by putting other elements into a structure from the Materials Project or the Crystallography Open Database and relaxing it with the learned potential PET-OMat"}, "ground_state": {"method": "r²SCAN", "program": "dft", "energy_above_hull_meV_per_atom": 20, "magnetic_order": "none"}, "notes_on_the_results": {"notes": ["ε∞ is 4.29 and ε₀ is 20.0, and 1/ε∞ − 1/ε₀, as a mean over directions, is 0.184. The longitudinal polar modes that screen most lie between 41 and 91 meV.", "Electrons, at Γ: the conductivity mass is 1.2, and α uses ⟨√m⟩² = 1.2. Summed over the polar modes, α is 2.91, and with a mean phonon of 72 meV the length √(ħ/2mω) is 6.6 Å. The polaron is bound by 218 meV, and its mass is 2.4. By direction and band, the masses run from about 0.85 to 3.5 or more, so one mass stands for them only roughly.", "Holes, at a point near k = (0.33, 0, 0): the conductivity mass is 5.0, and α uses ⟨√m⟩² = 5.7. Summed over the polar modes, α is 5.92, and with a mean phonon of 75 meV the length √(ħ/2mω) is 3.0 Å. The polaron is bound by 495 meV, and its mass is 79. With the band's anisotropy, the coupling adds to the polaron's mass, to first order, as α = 8.74 would in a round band. By direction and band, the masses run from about 1.5 to 40 or more, so one mass stands for them only roughly. The polaron's binding and mass count as no value, since so strongly coupled a carrier may well trap itself and hop, which a large polaron's model doesn't describe. Another valley at a point near k = (0, 0, 0.48), 0.06 eV further from the gap, is left out.", "Each band within 0.12 eV of an edge is calculated out to 0.4 Å⁻¹ from it, and interpolated smoothly between the calculated directions. The conductivity mass is from the carriers' mean squared speed in those bands, by Boltzmann's weights. Their kT is set to two fifths of the phonons' energy, so that a parabolic band's current would be carried at that energy.", "For the coupling and the range of masses, a band is taken as a parabola in each direction, which understates α and the polaron's mass where it flattens further out. Where it doesn't reach the phonons' energy, the parabola is fitted where it comes nearest to that, and is rough. In the coupling, a split-off band counts by its Boltzmann factor at 300 K, or is left out if it's over 0.04 eV away and flat in some direction. A polaron's mass is the conductivity mass times the factor that Feynman's whole solution gives for the ellipsoid that best fits its band."]}, "run_times": {"this_property": ["r²SCAN DFPT Γ-point phonons, permittivity and Born charges with their ground state (9 atoms, 96 k-points, further k-points of its own for the field's response): 23 s on 16 vCPUs (Intel Xeon).", "r²SCAN single point with band energies, 6 runs (9 atoms, 96 k-points): from 6 s (bands at 1 k-point) to 35 s (bands at 197 k-points) on 4 vCPUs (Intel Xeon), summing to 95 s.", "Together these used 12 vCPU-minutes."]}}